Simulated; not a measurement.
{"formula": "Sc4Ag3Al", "space_group": "R-3m", "property": "relaxed structure and formation energy", "method": {"name": "r²SCAN", "program": "dft", "known_error": "On alloys and other crystals with few anions or none in our tests, it missed measured formation enthalpies by 0.05 eV per atom and volumes by 1.5% on average. Its competing phases and elements may have used any of our builds. Put on one zero, their energies agreed within 0.13 meV per atom in nine of ten, but about one magnetic run in fifty ended in another state."}, "notes": ["The hull is built from a list of measured and predicted phases of these elements, in the same method. Most of those were relaxed by a learned potential and then loosely by DFT, which in a few left the potential's cell as it was.", "In our tests the cohesive energies of 22 transition metals missed by 0.4 eV per atom on average, and a compound carries its elements' errors in proportion.", "The states at the Fermi level are averaged over about 0.1 eV.", "A label such as Sc1 counts that element's sites, in the structure's order.", "The formation energy is relative to hcp Sc (ferromagnetic in r²SCAN, unlike the real metal; the moments lower that metal by about 40 meV per Sc atom), fcc Ag and fcc Al."], "caution": "Some of these results are doubtful; see the notes after them.", "values": {"formation_energy_eV_per_atom": -0.32, "energy_above_hull_meV_per_atom": 3, "cohesive_energy_eV_per_atom": 3.86, "band_gap_eV": 0.0, "states_at_fermi_level_per_eV_per_atom": 0.71, "unenhanced_sommerfeld_coefficient_mJ_per_K2_per_mol_of_atoms": 1.67, "density_g_per_cm3": 5.54, "volume_Å3_per_atom": 19.88, "magnetic_order": "none", "dimensions_of_bonding": 3, "is_polar": false, "nearest_neighbours_Å": {"Sc–Ag": 2.89, "Sc–Al": 2.96}, "neighbours": {"Sc1": "5 Ag (1 at 2.89, 3 at 2.92 and 1 at 2.93 Å), 3 Al at 2.96 Å and 6 Sc (3 at 3.41 and 3 at 3.45 Å)", "Sc2": "7 Ag (3 at 2.95, 3 at 2.99 and 1 at 3.03 Å), 1 Al at 2.98 Å and 6 Sc (3 at 3.39 and 3 at 3.41 Å)", "Ag1": "8 Sc (2 at 2.93 and 6 at 2.95 Å) and 6 Ag at 3.47 Å", "Ag2": "8 Sc at 2.89 to 3.03 Å, 3 Al at 3.36 Å and 3 Ag at 3.47 Å", "Al": "8 Sc (6 at 2.96 and 2 at 2.98 Å) and 6 Ag at 3.36 Å"}, "lowest_mixture_of_other_formulas": [{"formula": "Sc5Ag4Al", "space_group": "P4/mmm", "share_of_atoms": 0.625, "formation_energy_eV_per_atom": -0.311, "structure_is_from": "Alexandria"}, {"formula": "Sc3Ag2Al", "space_group": "Cmmm", "share_of_atoms": 0.375, "formation_energy_eV_per_atom": -0.342, "structure_is_by_analogy": true}], "energy_above_that_mixture_meV_per_atom": 3}, "structure": {"cell": {"a": 4.824, "c": 23.666}, "sites": [["Sc", "6c", 0, 0, 0.1238], ["Sc", "6c", 0, 0, 0.3743], ["Ag", "3a", 0, 0, 0], ["Ag", "6c", 0, 0, 0.2461], ["Al", "3b", 0, 0, 0.5]], "relaxed_in": "r²SCAN", "before_relaxation": {"source": "a guess, made by putting other elements into a known structure and scaling its cell", "space_group": "R-3m", "cell": {"a": 4.839, "c": 24.024}, "sites": [["Sc", "6c", 0, 0, 0.121], ["Sc", "6c", 0, 0, 0.3735], ["Ag", "3a", 0, 0, 0], ["Ag", "6c", 0, 0, 0.2389], ["Al", "3b", 0, 0, 0.5]]}}, "notes_on_the_results": {"notes": ["DFT reaches this structure both by itself and after a learned potential has taken the relaxation's first steps. No distortion of lower symmetry was looked for, except any that an order of spins or orbitals brings, so the crystal may be unstable against one.", "Another structure of this formula, one from Alexandria in space group P4/mmm, lies 1 meV per atom below the crystal, which counts as a tie, and has nearly the same volume.", "No lower state came from starting with parallel or opposed spins."]}, "run_times": {"relaxation_and_ground_state": ["The learned potential PET-MAD, first guess at the structure, which DFT may not use (8 atoms): 12 s on 4 vCPUs (AMD EPYC).", "r²SCAN single point, 10 runs (8 atoms): from 5 s (242 k-points, light settings) to 43 s (242 k-points, spin-polarised, light settings) on 4 vCPUs, summing to 2.1 min.", "r²SCAN single point, 2 runs (16 atoms, 121 k-points, spin-polarised, light settings): 10 to 18 s each on 16 vCPUs (Intel Xeon).", "r²SCAN relaxation, 2 runs (8 atoms): 12 s (108 k-points, 4 steps) and 20 s (256 k-points, 5 steps) on 4 vCPUs (Intel Xeon).", "r²SCAN single point with band energies (8 atoms, 256 k-points, bands at 154 k-points): 7 s on 16 vCPUs (AMD EPYC).", "Together these used 21 vCPU-minutes."]}}